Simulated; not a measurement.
{"film": "amorphous In–Ga–Zn oxide (In:Ga:Zn = 4:2:3)", "defect": "one added H", "method": "Plane-wave PAW DFT in VASP 6.6.1, with the potentials In_d, Ga_d_GW, Zn, O and H, at 450 eV, in a periodic amorphous cell of about 72 metal atoms, made self-consistent at the one k-point (¼, ¼, ¼). Each run begins with a rough one in PBEsol, which in a charged cell gives a BRMIX warning, as it starts from neutral atoms. Every run is a single point at a structure that r²SCAN relaxed in our DFT code, in a cell that a learned potential had quenched. A defect's structure is a minimum from a search about one site. It needn't be the lowest there, nor its charge the stable one. The cell has one defect for about 100 O, and a uniform background cancels any charge. Its O are matched to the perfect film's by the least movement, which also names any vacant site, and a distance from the defect is from the nearest of that site and its H. r²SCAN and LAK are meta-GGAs, and HSE06 is a screened hybrid. A shift is a core electron's binding energy, as XPS sees it, less its element's mean in the perfect cell. An initial-state shift has no hole, and is that of the depth of r²SCAN's 1s level, for the metals too. A shift with the hole comes from the cost in total energy of taking an electron from one atom's O 1s, In 3d, Ga 2p or Zn 2p shell and out of the cell, while the valence electrons relax, without spin, and the atoms and the other core electrons are held. That cost less the 1s level's depth is set against its mean over eight O, or two atoms of that metal, drawn at random from the perfect cell, and the difference is added to the initial-state shift. A defect's cell is aligned with the perfect one on the levels of the half of the atoms that lie furthest from the defect. The atoms described are any hydroxyl's O, the nearest metal to any H on metal and, where electrons are trapped, the nearby metal or pair of metals whose spheres gain most s electrons in r²SCAN. Beside an H, those must also match the metals that hold the electrons in our DFT code. If that leaves no O or no metal, the most changed one is added, which is that within 4 Å whose 1s level the defect moves most, up or down. In, Ga and Zn count as bonded to O within 2.65, 2.35 and 2.5 Å, and to H within 2.45, 2.2 and 2.25, and H to O within 1.3.", "film's_making": "The film is modelled by 6 cubic, periodic and stoichiometric cells of 168 atoms, with no surface and no hydrogen of their own. A learned potential cooled each from a melt, at 10 K/ps from 1,900 to 700 K, at no pressure. 2 more of this film's cells were dropped for beginning to crystallise. r²SCAN relaxed the cells to zero pressure, though a cube keeps a shear stress of about 1 GPa, and aged them: it put a vacancy (neutral, and +2) or a proton at each O, or a hydride beside each metal atom, relaxed, undid that and relaxed again, and kept any form that was over 0.04 eV lower with no O–O or metal–metal bond. A wider search can still find lower ones. A sputtered or ALD film isn't made so, and its structure may differ.", "known_errors": "An initial-state shift can have the wrong sign beside a defect: in our first 450 or so defects, r²SCAN's hole added 0.4 to 1.0 eV at a hydroxyl, and took 0.3 to 1.0 eV from a metal with trapped electrons, 0.2 ± 0.1 from a hydride's metal and 0.1 ± 0.2 from an O beside a vacancy. Beside a charged defect that was alone, with no free carriers, the shifts would be roughly 0.2 eV higher for each positive charge and lower for each negative one, which can be 100% of them, and that isn't added. The few drawn atoms leave the zero of the shifts with a hole unsure by about 0.04 eV, or 8% of a shift of 0.5 eV. In five defects' cells, a cutoff of 600 eV or four k-points moved r²SCAN's shifts by at most 0.01 eV, or 2% of their mean size. Between gases, such shifts were within about 5% of those of PySCF with all electrons, though each metal had only two or three gases. No larger cell was tried, and no second code has repeated a film.", "lab_check": "Against hydroxyls' measured O 1s shifts in eight crystalline hydroxides and oxyhydroxides, r²SCAN's were 14% (0.16 eV) off on average, mostly too small, which passes our bar of 25%. LAK's and HSE06's were 12% off. In amorphous InGaZnO₄, ZnGa₂O₄ and ZnAl₂O₄, seven separations of O 1s from a metal's line, less the same in that metal's own oxide, were 92% (0.23 eV) off in r²SCAN, which misses that bar, though the sources themselves scatter by 0.1 to 0.3 eV. The shifts of metal–metal bonds in GaSe and InSe had the right sign and were 33% too small, but are too few for a test. No shift at a vacancy or a hydride was checked.", "series": "XPS shifts: added H atoms in amorphous In–Ga–Zn oxide (In:Ga:Zn = 4:2:3)", "cell": {"name": "cell 4, site 166", "atoms_with_no_defect": "In32 Ga16 Zn24 O96", "side_Å": 12.96, "film's_density_g/cm³": 6.04}, "charge": "−1", "hydrogen_is": "a hydroxyl", "atoms_within_4_Å_of_the_defect_or_described_below,_by_their_numbers_in_this_cell,_xyz_in_Å": "H 168: 0.00 0.00 0.00; O 150: -0.22 -1.02 0.03; O 78: 0.59 1.30 0.25; Ga 40: -0.55 -1.05 1.84; Zn 55: 1.10 0.57 -1.84; Ga 45: 2.18 0.46 1.11; Zn 68: -1.10 -1.79 -1.50; O 123: 2.55 -0.11 -0.65; O 94: 1.08 -0.50 2.47; O 134: -2.03 0.03 1.87; O 166: -0.64 1.19 -2.53; O 101: 0.64 -1.59 -2.41; In 9: -0.62 2.93 0.75; In 30: 2.46 -2.03 -1.18; O 72: -2.82 -2.04 -0.52; Ga 47: -3.43 -0.64 0.79; Zn 62: 2.18 2.83 -0.63; O 107: -0.66 -2.82 2.22; O 79: -2.54 2.63 0.00; In 16: -2.57 1.91 -1.91; O 125: 2.94 2.18 1.08; O 91: -0.84 2.63 2.79; O 90: 0.43 3.79 -0.94; O 95: -3.76 0.36 -1.07; O 74: 1.97 2.21 -2.59; In 19: -0.37 -4.14 0.63", "about_this_form": ["Its H is bonded as at charge +1, and metals nearby trap the two further electrons. Except in Ga-rich films with no In, such forms nearly always lie over their site's form at +1 in HSE06, even with the Fermi level at the conduction edge.", "The film doesn't go back once this defect is undone, so its changes include a lasting rearrangement."], "atoms": [{"line": "O 1s of atom 150", "is": "a hydroxyl's O", "neighbours_(and_how_many_O_each_metal_has)": "Ga at 1.84 Å (4 O), Zn at 1.93 Å (4 O); H at 1.039 Å", "from_the_defect_Å": 1.04, "in_the_perfect_film": "Zn at 1.89 Å (4 O), Zn at 2.02 Å (4 O), In at 2.04 Å (5 O), Zn at 2.14 Å (4 O)", "moved_from_there_Å": 3.19, "initial-state_shift_in_r²SCAN_eV": -0.1, "of_which_the_change_from_the_perfect_film_eV": -0.42, "shift_with_the_hole_eV": {"r²SCAN": 0.53, "LAK": 0.62, "HSE06": 0.51}}, {"line": "In 3d of atom 19", "is": "a metal with a share of the trapped electrons", "neighbours": "O at 2.09, 2.16 and 2.33 Å; nearest metal Zn at 2.63 Å", "from_the_defect_Å": 4.2, "in_the_perfect_film": "O at 2.04, 2.04, 2.06, 2.25 and 2.40 Å; nearest metal Zn at 3.04 Å", "moved_from_there_Å": 0.41, "s_electrons_gained_in_r²SCAN": 0.16, "initial-state_shift_in_r²SCAN_eV": 0.58, "of_which_the_change_from_the_perfect_film_eV": 0.35, "shift_with_the_hole_eV": {"r²SCAN": 0.09, "LAK": 0.1, "HSE06": 0.09}}], "other_atoms_within_4_Å": {"columns": "the atom (and its neighbours), its distance from the defect in Å, its initial-state shift in r²SCAN, and the change in that from the perfect film, in eV", "rows": ["O 78 (InGaZn2, was InGaZn) 1.45 -0.73 -0.46", "Ga 40 (4 O) 2.19 -0.15 -0.49", "Zn 55 (5 O) 2.22 -0.03 0.21", "Ga 45 (5 O, was 4 O) 2.49 -0.27 -0.12", "Zn 68 (4 O) 2.58 0.24 -0.12", "O 123 (InGaZn) 2.64 -0.35 -0.31", "O 94 (InGa2) 2.75 0.34 -0.27", "O 134 (InGa2) 2.76 0.40 0.12", "O 166 (In2GaZn) 2.87 0.07 0.08", "O 101 (In2Zn2) 2.95 -0.13 -0.28", "In 9 (5 O) 3.09 -0.36 -0.37", "In 30 (5 O) 3.40 0.12 -0.12", "O 72 (In2GaZn) 3.52 -0.14 -0.15", "Ga 47 (5 O) 3.57 0.06 -0.08", "Zn 62 (5 O, was 4 O) 3.63 -0.13 -0.15", "O 107 (In2Ga) 3.65 0.00 -0.36", "O 79 (In3) 3.66 -0.36 0.00", "In 16 (5 O) 3.73 0.13 0.08", "O 125 (Ga2Zn) 3.81 -0.25 -0.66", "O 91 (In3) 3.92 -0.37 -0.21", "O 90 (In2Zn2) 3.93 -0.21 -0.32", "O 95 (In2GaZn) 3.93 0.15 -0.12", "O 74 (InZn3) 3.93 -0.34 -0.06"]}, "initial-state_shifts_in_r²SCAN_of_the_cell's_95_O_other_than_a_hydroxyl's": {"mean_change_from_the_perfect_film_of_the_14_within_4_Å_eV": -0.21, "greatest_eV": {"here": 0.86, "at_the_same_sites_in_the_perfect_film": 0.89}, "number_over_+0.8_eV": {"here": 1, "at_the_same_sites_in_the_perfect_film": 2}}, "rough_addition_to_the_shifts_beside_the_defect_if_it_were_alone,_with_no_background_or_free_carriers,_as_a_point_charge_in_the_film's_calculated_static_permittivity_eV": -0.2, "mean_seconds_for_one_hole_on_16_vCPUs,_with_the_last_two_starting_from_r²SCAN's_orbitals": {"the start in PBEsol": 254, "r²SCAN": 373, "LAK": 502, "HSE06": 2330}, "run_times": ["r²SCAN ground state, with core levels and field gradients, in VASP, 2 runs (168 to 169 atoms): 431 to 899 s each on 16 vCPUs (AMD EPYC, Intel Xeon).", "single points with a core hole in r²SCAN, then LAK, then HSE06, in VASP, 2 runs (169 atoms): 2,488 to 4,435 s each on 16 vCPUs (AMD EPYC, Intel Xeon).", "LAK ground state, with core levels and field gradients, in VASP (169 atoms): 664 s on 16 vCPUs (AMD EPYC).", "HSE06 ground state, with core levels and field gradients, in VASP (169 atoms): 3,360 s on 16 vCPUs (Intel Xeon)."]}